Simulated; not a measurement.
{"formula": "NaAsS2", "space_group": "P2_1/c", "property": "the gap, split-off energies, and Rashba and valley splittings of an insulator", "method": {"name": "a study of the band edges with spin–orbit coupling, starting from the crystal as relaxed in r²SCAN", "program": "dft", "settings": {"functional": "r2SCAN"}, "run_in": "r²SCAN with spin–orbit coupling", "as_run": ["The DFT code calculated the crystal again in r²SCAN with spin–orbit coupling, self-consistently and with no atom moved."], "in_general": "The DFT code finds the band edges self-consistently with spin–orbit coupling, on the ground state's structure. A Rashba or other linear coefficient is half the slope at which the spins' branches part, from where time reversal joins them. In r²SCAN, split-off energies lie typically 5% under the measurements in Carrier and Wei (arXiv:cond-mat/0403409). One giant Rashba splitting matches Sakano's photoemission (arXiv:1205.3005). The gaps are too narrow. The DFT code gives the levels and spins. Our own scripts take their differences and slopes, and take the crystal field out of a split-off energy by Hopfield's model."}, "notes": ["The DFT code calculated the crystal again in r²SCAN with spin–orbit coupling, self-consistently and with no atom moved.", "The crystal has an inversion, which with time reversal keeps every level twofold, so no band's spins are split."], "structure": {"cell": {"a": 5.855, "b": 11.526, "c": 5.608, "beta": 90.65}, "sites": [["Na", "4e", -0.0013, 0.1248, 0.2631], ["As", "4e", 0.4423, 0.1444, 0.7499], ["S", "4e", 0.0725, 0.1258, 0.7644], ["S", "4e", 0.4942, 0.6606, 0.1605]], "relaxed_in": "r²SCAN", "starting_structure": "a measured one from the Crystallography Open Database"}, "values": {"band_gap_with_spin–orbit_coupling_in_r²SCAN_in_eV": 1.55, "split-off_energy_of_the_valence_edge_in_r²SCAN_in_eV": null, "spin_splitting_at_the_valence_edge_in_r²SCAN_in_meV": 0, "linear_coefficient_of_the_valence_edge's_spin_splitting_in_r²SCAN_in_eV_Å": 0, "share_of_Rashba's_pattern_in_the_valence_edge's_spins_in_r²SCAN_in_%": 0, "share_of_the_valence_edge's_spins_on_one_axis_in_r²SCAN_in_%": null, "overall_share_of_the_valence_edge's_spins_on_one_axis_in_r²SCAN_in_%": null, "split-off_energy_of_the_conduction_edge_in_r²SCAN_in_eV": null, "spin_splitting_at_the_conduction_edge_in_r²SCAN_in_meV": 0, "linear_coefficient_of_the_conduction_edge's_spin_splitting_in_r²SCAN_in_eV_Å": 0, "share_of_Rashba's_pattern_in_the_conduction_edge's_spins_in_r²SCAN_in_%": 0, "share_of_the_conduction_edge's_spins_on_one_axis_in_r²SCAN_in_%": null, "overall_share_of_the_conduction_edge's_spins_on_one_axis_in_r²SCAN_in_%": null, "valley_splitting_of_the_valence_edge_in_r²SCAN_in_meV": 0}, "notes_on_the_results": {"notes": ["Band gap with the coupling: 1.55 eV, direct, at the zone-boundary point k = (0.5, 0, 0), against 1.55 eV without it. Here k is in the reciprocal axes of the conventional cell.", "Without the coupling, neither edge is a threefold level that lies clear of the other bands, so no split-off energy is given."]}, "run_times": {"this_calculation": ["r²SCAN+SOC single point with band energies (16 atoms, 24 k-points, with a search for the band edges over many further k-points): 13 s on 16 vCPUs (AMD EPYC)."]}}